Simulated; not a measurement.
{"fragment": "Al(C2H5)3", "formula": "AlC6H15", "covered_by": "Ti*, 25 in the cell, or 17.9 a nm²", "face": "Al₃Ti(110)", "about": "Part of a network of reactions for the thermal atomic layer deposition of Al3Ti on itself. The slab was cut from the crystal at rev-vdW-DF2's lattice (a = 3.833, c = 8.610 Å), and is 8.1 Å thick, with its lowest 57% of atoms held and Al outermost. In rev-vdW-DF2 it had the lowest surface energy of 23 endings of 9 low-index faces that aren't polar, each in its smallest cell, at chemical potentials midway between those of the film's equilibria with its two neighbouring solids. In rev-vdW-DF2's tests of this slab with Cl, CO and an adatom, a finer k-mesh than the energies' moved an energy of adsorption by up to 0.03 eV (1.9%), a wider cell (where the site was the same) by 0.007 eV (0.5%), and more held layers by 0.07 eV (4.5%), where the percentages are of those energies' mean size.", "method": "Plane-wave PAW DFT in our DFT code. rev-vdW-DF2 made the structures and vibrations, from starts that learned potentials proposed, and r²SCAN+rVV10, optB88-vdW and RPBE are single points on those structures. optB88-vdW is close kin to rev-vdW-DF2, so their agreement shows little. RPBE has no dispersion, so it binds large fragments too weakly, to the slab and to each other. A star marks what is adsorbed. Energies are electronic, with no zero-point energy unless they say so. PET-MAD ran with D3 dispersion. The slab is Al66Ti18, with its lowest 48 atoms held, in a cell of 1.40 nm² by 30 Å, with a dipole correction. Its k-mesh is 2×2 shifted for structures and 3×3 shifted for energies, which are extrapolated from a Gaussian smearing of 0.2 eV. Each energy had a search for lower electronic states. rev-vdW-DF2's also tested for a magnet, and the other methods have spin only where it found one. But r²SCAN+rVV10, which favours magnets, was tried with spin on this layer in any case. In a bond or a structure the slab's atoms are marked (s) and the layer's (l), and z is from the slab's highest atom under the layer alone. Atoms count as bonded within 1.22 times the sum of their covalent radii plus 0.1 Å, and hollows of different stacking aren't told apart. Wavenumbers are with the slab held still, so by the reduced mass the stretch of a bond to one of its atoms is too low, by up to about half where that atom is much the lighter. The layer is held still too, so the stretch of a heavy atom's bond to one of its light atoms can be several times too low. The layer serves as the surface. Its atoms stay near their places in the lowest arrangement found in which all touch the slab, and none of the slab's moves by over about 1.8 Å. Each energy is taken against that layer alone. Whatever the equation names is added to the whole layer. Whether such a layer would form, or last at a process's temperature, isn't tested here.", "the_layer_alone_in_rev-vdW-DF2": {"copies_by_their_bonds": {"Ti to 1 Al": 11, "Ti to 4 Al and 1 Ti": 6, "Ti to 5 Al": 6, "Ti to 2 Al": 2}, "contacts_of_bonding_length_between_copies": {"Ti–Ti": 77}, "it_rebuilds_the_face": "It moves atoms of the slab by up to about 1.1 Å."}, "known_errors": ["Against 9 binding energies of H, O and small molecules on Ru, Rh and Ir, derived from measurements, the mean absolute error was 0.33 eV (29% of the mean size) in rev-vdW-DF2, 0.49 (43%) in r²SCAN+rVV10, 0.33 (29%) in optB88-vdW and 0.29 (25%) in RPBE. In rev-vdW-DF2, all of them were too strong. RPBE's error is mostly that of NH₃ and two alkanes, which it binds too weakly or not at all. In rev-vdW-DF2, 7 differences between them of over 0.2 eV (0.61 on average) were 25% off, and 100% had the right sign. So rev-vdW-DF2 missed our pass mark (0.2 eV and 25%, with differences under 50% off and 85% right in sign). Trends between faces are barely tested. No measured case had a halogen, a precursor or a large ligand, or was on Mo or a compound.", "In all 26 whole reactions that were checked against tabulated enthalpies (of metal halides, carbonyls and RuO₄), all four methods put the way from the gaseous precursor to the film too far uphill, by a mean 1.6 to 1.9 eV a molecule (47% to 57% of the mean size). Their spread doesn't show this error, and how it's shared among the steps is unknown.", "That check is of clean faces. Among spectators only two values were checked, water's binding among O on Ru and CO's barrier to burning among O on Rh (with 0.44 of a layer, against the measured 0.5), and the mean absolute error was 0.18 eV (20% of the mean size) in rev-vdW-DF2, 0.33 (37%) in r²SCAN+rVV10, 0.18 (21%) in optB88-vdW and 0.27 (30%) in RPBE. These are too few for a pass.", "A lower arrangement may exist. A fragment that is no step's reactant has seldom had such a start.", "Of 161 random states and tops on covered faces, a search twice as long from another seed found one lower by over 0.1 eV for 29 (18%), by 1.12 eV at most, and only a higher one for 25. It found one for 1 of the 2 that had none.", "In 14 random cases with no spin in the narrower cells, VASP's r²SCAN+rVV10 gave the saddles' heights over their two ends within 0.008 eV of this program's on average (1.0% of their mean size), and 0.04 eV at worst."], "search": "The learned potential PET-MAD relaxed 112 starts, and then 96 changes to the lowest. The starts brought the free molecule down onto the layer, and as that could bond its centre to the surface, 72 more were docked. Another learned potential relaxed the lowest again, with more starts. DFT relaxed 5 of the proposed structures.", "reaction": "Al(C2H5)3(g) → Al(C2H5)3*", "its_energy_eV": {"covered": {"rev-vdW-DF2": -3.69, "r²SCAN+rVV10": -4.08, "optB88-vdW": -3.57, "RPBE": -1.79, "range": "2.29 eV, 70% of their mean size (0.51 eV without RPBE)", "signs": "agree"}}, "in_rev-vdW-DF2": {"bonded": "Al to 6 Ti; C to 1 Ti (×3); C to 2 Ti (×2); H to 2 Ti; H to 1 Ti (×2)", "bonds_to_the_slab_Å": {"Al1–Ti(l)": [2.71, 2.73, 2.75, 2.79, 2.93, 3.25], "C2–Ti(l)": [2.24], "C5–Ti(l)": [2.67], "C9–Ti(l)": [2.55, 2.62], "H10–Ti(l)": [2.13, 2.14], "C16–Ti(l)": [2.36, 2.49], "H18–Ti(l)": [2.1], "C19–Ti(l)": [2.53], "H21–Ti(l)": [2.03]}, "own_bonds_Å": {"Al1–C2": 2.27, "C2–C5": 1.53, "Al1–C9": 2.12, "C9–H10": 1.15, "C9–C12": 1.54, "Al1–C16": 2.3, "C16–C19": 1.53}, "bader_charge_e": "not given, as its basins were doubtful", "work_function_eV": {"the_layer_alone": 3.64, "with_it": 3.14}, "wavenumbers_cm-1": "61 74 101 118 128 152 160 173 178 184 206 223 233 261 268 282 291 312 377 399 412 506 602 654 845 885 895 908 947 958 970 982 1012 1098 1141 1167 1171 1187 1266 1346 1350 1353 1377 1385 1395 1412 1432 1440 1448 1453 1546 2364 2519 2549 2602 2670 2738 2862 2893 2915 2950 2951 2967 2987 2996 3004", "structure_Å": "Al1 0.00 0.00 2.96; C2 1.66 -0.04 4.51; H3 0.91 0.12 5.30; H4 2.11 -1.04 4.78; C5 2.72 1.05 4.55; H6 2.28 2.05 4.39; H7 3.53 0.93 3.76; H8 3.30 1.09 5.49; C9 -1.07 -1.61 3.83; H10 -1.16 -2.62 3.28; H11 -2.12 -1.19 3.80; C12 -0.80 -2.05 5.28; H13 -1.51 -2.82 5.62; H14 -0.88 -1.20 5.98; H15 0.21 -2.47 5.38; C16 -1.15 1.75 3.92; H17 -1.01 1.01 4.74; H18 -2.27 1.81 3.93; C19 -0.57 3.08 4.42; H20 -1.34 3.72 4.87; H21 -0.11 3.77 3.64; H22 0.24 2.92 5.16; Ti(l) -0.12 2.61 1.98; Ti(l) 1.28 0.19 0.53; Ti(l) 2.59 -0.77 2.60; Ti(l) -1.30 -0.17 0.35; Ti(l) 0.34 -2.41 1.78; Ti(l) -2.52 1.72 1.84; Ti(l) -2.59 -2.00 1.82"}, "notes": ["On the clean face it relaxed to Al(C2H5)* + 2 C2H5*."], "doubts": ["Some of these results are doubtful; see the notes after them."], "notes_on_the_results": {"doubts": ["Al(C2H5)3* has a moment in r²SCAN+rVV10 that differs from rev-vdW-DF2's by over 2 μB, so that energy may include the slab's own magnetism.", "Al(C2H5)3* had the program's warning on its electronic state: changed order.", "In rev-vdW-DF2 1 of 5 starts of Al(C2H5)3* didn't stay as they were. The lowest of those became Al(C2H5)* + 2 C2H5*, 0.49 eV below the given state, which may be short-lived.", "On PET-MAD 18 of 112 starts of Al(C2H5)3* broke up, so it may split as it lands. Its state is only the lowest that stayed whole.", "The layer alone had the program's warning on its electronic state: changed order."]}, "run_times": ["a search for a fragment's layers with the learned potential PET-MAD (114 atoms): 2,484 s on 16 vCPUs (AMD EPYC).", "anneals by molecular dynamics, and relaxations with a learned potential, and not DFT (109 atoms): 107 s on one shared H100.", "relaxations with a learned potential, and not DFT, 2 runs (109 to 131 atoms): 1 to 32 s each on one shared H100.", "rev-vdW-DF2 relaxation of a slab in our DFT code, 8 runs (109 to 131 atoms): 275 to 1,472 s each on 16 vCPUs (AMD EPYC, Intel Xeon).", "rev-vdW-DF2 single point on a slab in our DFT code, with a search for lower electronic states, 5 runs (109 to 131 atoms): 84 to 864 s each on 16 vCPUs (AMD EPYC, Intel Xeon).", "a search for a fragment's poses with the learned potential PET-MAD (131 atoms): 2,655 s on 16 vCPUs (AMD EPYC).", "r²SCAN+rVV10 single point on a slab in our DFT code, with a search for lower electronic states, 2 runs (109 to 131 atoms): 386 to 562 s each on 16 vCPUs (Intel Xeon).", "optB88-vdW single point on a slab in our DFT code, with a search for lower electronic states, 2 runs (109 to 131 atoms): 122 to 258 s each on 16 vCPUs (Intel Xeon).", "RPBE single point on a slab in our DFT code, with a search for lower electronic states, 2 runs (109 to 131 atoms): 85 to 95 s each on 16 vCPUs (Intel Xeon).", "r²SCAN+rVV10 single point on a slab in our DFT code, with a search for lower electronic states, 2 runs (109 to 131 atoms): 2,375 to 3,033 s each on 32 vCPUs (AMD EPYC).", "rev-vdW-DF2 force constants of an adsorbate by finite differences in our DFT code, 4 runs (131 atoms): 833 to 2,487 s each on 16 vCPUs (AMD EPYC, Intel Xeon)."]}